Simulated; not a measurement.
{"formula": "Pt3Cu3Al2", "space_group": "Pmmm", "property": "optical response and colour of a metal", "method": {"name": "r²SCAN", "program": "dft", "known_error": "In our tests on 21 metals, its reflectance near 633 nm missed the measured one by 4 percentage points in the median, but by 19 to 28 in copper, TiN and AuAl₂, and in an earlier test by 38 in VN."}, "notes": ["The spectrum is that of independent particles, without local fields or spin–orbit coupling. The free electrons' damping isn't calculated, but taken as 0.1 eV. The transitions between bands are smeared by 0.1 eV, and their lifetimes, which would smooth peaks and dips, are left out.", "A reflectance is a flat surface's at normal incidence, and the colour is that of its mirror reflection in daylight. They and ε are means over polarisations. The film is free-standing and has that mean ε, and the sunlight is AM1.5G. The sphere is far smaller than the wavelength, and a value for a range is a mean over photon energy.", "r²SCAN puts the filled d bands of Cu too high, so any transitions from them begin too low, in a true metal by some tenths of an eV.", "The lowest plasmon is taken as the first energy at which ε₁ rises through zero with an ε₂ under 2, or under 5 if that zero is sharp. The strongest peak of energy loss can lie far higher. Over 8 eV ε₁ often grazes zero, so the plasmon can be many eV wide, and another zero could have counted. Its energy hasn't been tested against measurement."], "values": {"unscreened_plasma_energy_of_free_electrons_eV": 4.84, "least_unscreened_plasma_energy_over_polarisations_eV": 3.81, "polarisation_of_plasmon_and_onset": "along a", "lowest_plasmon_eV": 18.19, "interband_onset_eV": null, "reflectance_percent": {"450 nm": 55, "550 nm": 58, "633 nm": 63, "650 nm": 64}, "permittivity_at_633_nm": {"ε1": -8.2, "ε2": 19}, "interband_ε2": {"0.5 eV": 63, "0.75 eV": 62, "1 eV": 47, "1.25 eV": 35, "1.5 eV": 27, "2 eV": 18, "3 eV": 11, "5 eV": 6.0}, "plasmonic_quality_−ε1/ε2_at_633_nm": 0.43, "colour_CIELAB": {"L*": 81, "a*": 2, "b*": 4, "C*": 5}, "sunlight_absorbed_by_an_opaque_piece_percent": 36, "daylight_through_a_10_nm_film_percent": 26, "width_of_hyperbolic_range_eV": 0.0, "absorption_of_a_small_sphere_in_water_um2_per_um3": {"400 to 700 nm": 18, "700 to 1350 nm": 4.2}, "mean_interband_ε2_from_800_to_2500_nm": 47}, "structure": {"cell": {"a": 3.854, "b": 3.923, "c": 7.097}, "sites": [["Pt", "1a", 0, 0, 0], ["Pt", "1c", 0, 0, 0.5], ["Pt", "1f", 0.5, 0.5, 0], ["Cu", "1h", 0.5, 0.5, 0.5], ["Cu", "2r", 0, 0.5, 0.2565], ["Al", "2s", 0.5, 0, 0.2483]], "relaxed_in": "r²SCAN", "starting_structure": "a calculated one from the Alexandria database"}, "ground_state": {"method": "r²SCAN", "program": "dft", "energy_above_hull_meV_per_atom": 35, "magnetic_order": "none"}, "notes_on_the_results": {"notes": ["The free electrons' plasma energy is 4.84 eV (5.4 along a, 3.8 along b and 5.2 along c). The plasmon is given for light polarised along a, where the crystal conducts best. That polarisation's ε₁ first rises through zero at 4.68 eV, but with an ε₂ of 7.0 that is too damped to count as a plasmon. The lowest zero that is sharp, or has little loss, is the plasmon at 18.19 eV.", "Up to 8 eV, the mean ε₂ of the transitions between bands has a local peak of 76 at 0.6 eV. For light polarised along a, the ε₂ of the transitions between bands is already over 1 at 0.3 eV, the lowest energy that is looked at, so no onset is given. A clear window, in which it stays under 1 just above the plasmon, is looked for only where the plasmon lies under 5 eV.", "At 633 nm, by axis, ε is −6.7 + 21i along a, −2.3 + 20i along b and −16 + 17i along c. Depending on the polarisation, it reflects 61% along a, 56% along b and 73% along c, a contrast of 17 points.", "The absorption of a small sphere of it in water has no strong, clear peak between 0.5 and 5 eV, but rises to 67 μm² per μm³ by 5 eV. The sphere's plasmon needs ε₁ near −3.5 and a small ε₂.", "From 6.42 eV to 7.54 eV, ε₁ is negative for one polarisation and positive for another, and that is the widest of several such stretches. But to count as hyperbolic it has to be larger in size than ε₂ in both, and no such range is 0.05 eV wide. Within that stretch it comes nearest at 7.20 eV, where ε is −0.71 + 5.6i along a, 0.71 + 5.8i along b and −0.93 + 5.4i along c."]}, "run_times": {"this_property": ["r²SCAN single point with independent-particle optics (8 atoms, 540 k-points, 270-point k-mesh for the optics, 110 bands, k·p interpolation between the k-points): 98 s on 4 vCPUs (AMD EPYC)."]}}